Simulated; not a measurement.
{"material": "amorphous SiO₂/largely crystalline HfO₂ with an oxide layer of 50% Ag and 50% Sn", "family": "dipole layers between amorphous silica and largely crystalline hafnia", "design": {"dopant": "Ag", "codopant": "Sn", "share": 50}, "added_cations_1e14_per_cm2": {"Ag": 3.63, "Sn": 3.63}, "method": "Learned potentials made this structure. NEP89 quenched the two films, and PET-MAD relaxed them, and then, with every mass set to 25 u, melted the middle of the stack at 5000 K, held it at 3200 K for 4.5 ps, cooled it to 1400 K in 9 ps and then to 100 K, and relaxed it. r²SCAN at 500 eV (PAW, Γ point, dipole correction) then relaxed it for up to 12 steps, towards 0.12 eV/Å. Atoms tagged 0 stayed where the potentials put them, and those tagged 2 moved as one body. The undoped stacks' and crystalline oxides' values were calculated beforehand in the DFT code, with the same PAW files. A threshold shift is the vacuum step of a blank, which is the same stack with a layer of HfO₂, less this stack's.", "check_against_measurements": "This method missed its check: for six elements, differences between mean shifts were 0.32 V off, where 0.25 was allowed and predicting no change gives 0.44. That supports a large change's direction, and not its size. The other quantities are unchecked. No measured shift was compared for Ag. No measured shift was compared for Sn.", "limits": "There is no silicon channel, gate metal or fixed charge, and the layer was put at the interface by hand. The potentials have no explicit long-range electrostatics. PET-MAD's energies favour large dipoles more than r²SCAN's do, so it probably exaggerates differences between layers. The slab's free faces can set its gap. The melt's height is fixed by an assumed volume for each oxide, which the added thickness mostly repeats.", "note": "This is one small glass. Its step scatters from glass to glass by 0.6 to 1.2 V, depending on the layer, so only the mean of many is a prediction. A state's shares are as the DFT code divides it among the atoms, and another division would give other shares.", "zero_of_the_shifts": "The blank only adds HfO₂ to HfO₂, which should shift nothing, yet its vacuum step lies 0.26 ± 0.05 V from that of the stack with no layer, for an unknown cause. So the zero of these shifts is unsure by about that much, and those from the blank were mostly more negative than the measured ones.", "threshold_shift_of_all_cells_V": {"mean": -0.548, "standard_error": 0.089, "cells": 108, "mean_from_the_stack_with_no_layer": -0.274}, "r2SCAN": {"vacuum_step_hafnia_less_silica_eV": -1.765, "slab_gap_eV": 2.224, "highest_filled_state_shares": {"O": 0.41, "Si": 0.02, "Hf": 0.01, "Ag": 0.56, "Sn": 0.0}, "lowest_empty_state_shares": {"O": 0.48, "Si": 0.02, "Hf": 0.09, "Ag": 0.29, "Sn": 0.13}, "threshold_shift_V": 0.337, "largest_force_left_eV_per_angstrom": 0.095, "dopants": {"Ag": {"effective_coordination_number": 3.28, "oxygen_bond_angstrom": 2.372, "share_of_its_oxygens_on_Si": 0.54, "share_of_its_oxygens_on_Hf": 0.69}, "Sn": {"effective_coordination_number": 4.97, "oxygen_bond_angstrom": 2.02, "share_of_its_oxygens_on_Si": 0.2, "share_of_its_oxygens_on_Hf": 0.8}}, "Si_O_Si_bridges": 43, "oxygens_on_one_Si": 10, "O_O_bonds": 0}, "structure_from_the_learned_potentials": {"cell_angstrom": [10.5, 10.5, 29.0], "elements": "O Si Si Si O O O Si O O O Si Si O Si O Si Si Si O Si O O Si O O O Si Si O O O O O Si O O Si O O Si O O O O Si O O Si O O O O Si O Si O O O Si Si O O Si O O O O O O O O O O O O O O O Hf O O O Hf O O O Hf O O Hf O Hf O O O O Hf O O O Hf O O Hf O O Hf Hf Hf O O O Hf O Hf O O O O O Hf Hf Hf Hf O O O Hf Hf O O Hf O O O Hf Hf Hf O Hf O O O Ag Ag O O O Sn O O O Sn O Ag Sn O O O Sn Ag", "tags": "001111000001101110010001101001100011101001111100110101001111100011011110122121111112121212212111211222211221211221212212121221111222122211212221111111111111111111", "positions_angstrom": [[3.377, 3.662, 5.962], [4.443, 4.417, 6.946], [7.298, 6.789, 9.051], [3.13, 2.127, 11.56], [0.084, 8.291, 12.643], [1.744, 6.509, 11.834], [4.053, 10.207, 8.411], [3.452, 9.07, 7.408], [10.32, 10.194, 5.776], [0.429, 7.787, 7.059], [9.6, 4.135, 7.274], [3.87, 9.002, 12.11], [4.827, 10.374, 9.818], [0.727, 4.237, 5.318], [4.77, 4.999, 14.039], [3.978, 1.017, 10.655], [1.155, 7.982, 11.449], [1.226, 7.245, 8.408], [0.24, 4.218, 8.392], [3.504, 4.93, 13.013], [5.361, 7.169, 6.89], [0.87, 9.965, 8.231], [9.397, 2.346, 5.285], [7.796, 9.623, 10.049], [0.77, 1.264, 10.029], [4.699, 8.564, 6.504], [8.814, 3.038, 14.396], [9.644, 3.925, 5.687], [10.428, 0.563, 8.906], [2.297, 9.139, 11.697], [9.066, 0.019, 9.582], [4.219, 6.012, 6.823], [7.773, 5.666, 7.918], [6.551, 6.678, 5.898], [0.297, 2.45, 11.018], [5.684, 3.955, 10.688], [10.454, 3.677, 9.931], [0.819, 9.331, 6.731], [3.096, 3.443, 10.645], [2.749, 7.837, 8.246], [1.814, 3.294, 6.165], [8.102, 8.171, 9.283], [3.925, 2.238, 12.939], [4.515, 9.968, 13.222], [5.999, 5.478, 12.962], [3.295, 6.152, 11.978], [6.019, 4.172, 6.554], [0.948, 5.666, 8.504], [8.325, 2.726, 12.91], [6.437, 10.468, 9.549], [9.992, 1.498, 7.652], [9.866, 7.739, 17.481], [1.41, 1.772, 5.755], [4.246, 4.332, 10.02], [2.364, 9.515, 6.28], [7.235, 5.285, 6.408], [4.052, 7.457, 12.622], [1.559, 2.258, 12.04], [0.705, 7.846, 9.891], [0.234, 8.041, 14.277], [6.687, 4.899, 11.549], [4.112, 3.984, 8.471], [5.928, 7.349, 8.418], [10.37, 1.303, 6.071], [7.142, 6.093, 10.535], [10.09, 6.599, 14.612], [1.483, 3.366, 7.763], [7.705, 9.362, 11.617], [4.703, 9.039, 10.727], [7.932, 4.064, 12.071], [3.936, 5.856, 10.504], [8.346, 4.826, 5.292], [1.262, 8.975, 19.576], [3.444, 5.342, 21.898], [10.442, 0.091, 21.894], [9.798, 9.154, 15.034], [6.942, 7.87, 21.707], [8.417, 0.784, 15.851], [4.113, 1.402, 17.893], [3.217, 8.221, 19.453], [5.444, 6.636, 20.093], [1.631, 1.227, 20.035], [5.262, 1.098, 15.725], [10.443, 3.868, 23.283], [9.004, 9.15, 19.591], [8.691, 2.574, 23.655], [1.594, 5.944, 16.572], [1.693, 1.205, 22.177], [5.034, 9.145, 19.287], [5.192, 7.827, 23.663], [3.444, 3.867, 23.28], [5.883, 4.838, 17.24], [5.194, 1.204, 22.177], [4.965, 8.65, 15.931], [1.786, 6.61, 20.01], [10.072, 2.782, 17.754], [3.441, 2.616, 21.694], [8.872, 9.661, 16.842], [5.286, 3.698, 19.491], [1.697, 5.015, 23.714], [3.443, 0.089, 21.891], [8.693, 6.46, 22.194], [1.692, 2.574, 23.648], [5.148, 3.623, 14.814], [8.609, 2.72, 16.386], [8.693, 10.271, 23.711], [10.444, 5.344, 21.902], [6.953, 8.373, 19.541], [10.442, 9.124, 23.29], [3.29, 7.534, 16.11], [8.887, 1.48, 20.014], [5.193, 2.573, 23.649], [10.435, 2.62, 21.696], [5.058, 3.086, 16.82], [5.193, 5.014, 23.713], [10.16, 3.491, 19.547], [10.434, 7.871, 21.708], [8.69, 7.828, 23.669], [10.499, 5.387, 18.622], [6.942, 2.618, 21.695], [3.528, 6.763, 18.068], [8.692, 1.207, 22.18], [6.596, 5.376, 19.002], [5.195, 6.456, 22.191], [6.944, 3.866, 23.282], [6.912, 2.356, 17.562], [7.078, 7.122, 18.072], [7.035, 9.763, 17.817], [5.042, 10.099, 17.316], [3.443, 9.123, 23.286], [6.945, 5.343, 21.899], [1.694, 10.27, 23.708], [10.274, 7.402, 19.49], [5.192, 10.269, 23.709], [1.69, 7.828, 23.661], [8.695, 5.016, 23.715], [2.161, 5.268, 18.39], [3.485, 2.497, 19.488], [6.943, 9.122, 23.289], [1.732, 3.76, 19.711], [1.693, 6.457, 22.191], [6.944, 0.089, 21.894], [3.441, 7.867, 21.706], [8.51, 6.647, 20.126], [6.584, 6.746, 15.907], [6.63, 7.836, 12.728], [9.502, 2.121, 11.939], [1.782, 8.213, 14.86], [7.046, 1.676, 12.944], [5.316, 1.217, 13.786], [8.548, 4.804, 16.491], [3.122, 9.184, 17.56], [8.116, 4.012, 19.55], [6.895, 2.349, 19.612], [3.326, 3.75, 17.732], [1.54, 10.198, 16.324], [0.012, 0.071, 19.606], [10.335, 0.15, 17.655], [5.272, 1.264, 20.134], [4.4, 6.14, 15.116], [10.074, 5.985, 16.497], [8.563, 10.208, 13.439]]}, "structure_after_r2SCAN": {"cell_angstrom": [10.5, 10.5, 29.0], "elements": "O Si Si Si O O O Si O O O Si Si O Si O Si Si Si O Si O O Si O O O Si Si O O O O O Si O O Si O O Si O O O O Si O O Si O O O O Si O Si O O O Si Si O O Si O O O O O O O O O O O O O O O Hf O O O Hf O O O Hf O O Hf O Hf O O O O Hf O O O Hf O O Hf O O Hf Hf Hf O O O Hf O Hf O O O O O Hf Hf Hf Hf O O O Hf Hf O O Hf O O O Hf Hf Hf O Hf O O O Ag Ag O O O Sn O O O Sn O Ag Sn O O O Sn Ag", "tags": "001111000001101110010001101001100011101001111100110101001111100011011110122121111112121212212111211222211221211221212212121221111222122211212221111111111111111111", "positions_angstrom": [[3.377, 3.662, 5.962], [4.443, 4.417, 6.946], [7.34, 6.843, 9.009], [3.183, 2.069, 11.595], [0.201, 8.125, 12.535], [1.934, 6.436, 11.655], [4.053, 10.207, 8.411], [3.452, 9.07, 7.408], [10.32, 10.194, 5.776], [0.429, 7.787, 7.059], [9.6, 4.135, 7.274], [3.968, 8.934, 12.048], [4.866, 10.337, 9.8], [0.727, 4.237, 5.318], [5.029, 4.852, 13.876], [4.04, 0.949, 10.704], [1.282, 7.902, 11.357], [1.226, 7.245, 8.408], [0.24, 4.218, 8.392], [3.662, 4.874, 12.983], [5.361, 7.169, 6.89], [0.87, 9.965, 8.231], [9.397, 2.346, 5.285], [7.83, 9.645, 10.064], [0.868, 1.278, 9.946], [4.699, 8.564, 6.504], [8.788, 2.828, 14.197], [9.644, 3.925, 5.687], [10.428, 0.563, 8.906], [2.395, 9.075, 11.642], [9.094, 0.061, 9.631], [4.219, 6.012, 6.823], [7.773, 5.666, 7.918], [6.551, 6.678, 5.898], [0.359, 2.436, 10.939], [5.965, 3.933, 10.469], [10.471, 3.683, 9.921], [0.819, 9.331, 6.731], [3.388, 3.401, 10.751], [2.749, 7.837, 8.246], [1.814, 3.294, 6.165], [8.119, 8.245, 9.212], [3.789, 1.98, 13.074], [4.646, 9.893, 13.143], [6.177, 5.371, 12.784], [3.469, 6.085, 11.929], [6.019, 4.172, 6.554], [0.948, 5.666, 8.504], [8.375, 2.66, 12.661], [6.469, 10.479, 9.562], [9.992, 1.498, 7.652], [10.705, 7.431, 17.139], [1.41, 1.772, 5.755], [4.453, 4.285, 9.993], [2.364, 9.515, 6.28], [7.235, 5.285, 6.408], [4.159, 7.408, 12.616], [1.606, 2.324, 11.966], [0.704, 7.848, 9.856], [0.474, 7.682, 14.091], [6.912, 4.886, 11.39], [4.112, 3.984, 8.471], [5.928, 7.349, 8.418], [10.37, 1.303, 6.071], [7.304, 6.172, 10.495], [10.748, 6.09, 14.273], [1.483, 3.366, 7.763], [7.769, 9.364, 11.633], [4.771, 8.959, 10.652], [8.19, 4.083, 11.896], [4.186, 5.806, 10.498], [8.346, 4.826, 5.292], [1.917, 8.767, 19.293], [4.177, 5.073, 21.482], [11.176, -0.178, 21.479], [9.734, 8.378, 14.88], [7.676, 7.601, 21.292], [9.262, 0.414, 15.506], [4.706, 1.166, 17.524], [3.826, 8.06, 19.066], [6.358, 6.327, 19.58], [2.338, 1.004, 19.614], [5.947, 0.926, 15.411], [11.177, 3.599, 22.868], [9.678, 8.89, 19.066], [9.425, 2.306, 23.239], [2.28, 5.678, 16.201], [2.426, 0.936, 21.761], [5.663, 8.879, 18.909], [5.926, 7.558, 23.247], [4.177, 3.598, 22.864], [6.673, 4.653, 16.682], [5.928, 0.935, 21.762], [5.441, 8.496, 15.529], [2.5, 6.39, 19.632], [10.864, 2.412, 17.412], [4.175, 2.347, 21.278], [9.471, 9.237, 16.66], [6.092, 3.434, 18.893], [2.43, 4.746, 23.298], [4.176, -0.18, 21.476], [9.426, 6.191, 21.779], [2.426, 2.305, 23.232], [5.428, 3.413, 14.522], [9.297, 2.344, 16.066], [9.427, 10.002, 23.295], [11.177, 5.075, 21.486], [7.573, 8.097, 19.136], [11.176, 8.855, 22.874], [3.683, 7.431, 15.78], [9.604, 1.177, 19.614], [5.927, 2.304, 23.234], [11.169, 2.351, 21.28], [5.773, 2.909, 16.509], [5.927, 4.745, 23.297], [10.942, 3.208, 19.159], [11.168, 7.602, 21.293], [9.424, 7.559, 23.254], [11.254, 5.102, 18.277], [7.675, 2.349, 21.279], [4.152, 6.635, 17.683], [9.426, 0.939, 21.764], [7.523, 5.138, 18.394], [5.929, 6.187, 21.775], [7.678, 3.598, 22.867], [7.648, 2.057, 17.181], [7.952, 6.981, 17.566], [7.613, 9.593, 17.491], [5.637, 9.895, 16.94], [4.177, 8.854, 22.871], [7.679, 5.074, 21.484], [2.428, 10.001, 23.292], [10.989, 7.142, 19.12], [5.926, 10.001, 23.293], [2.424, 7.559, 23.246], [9.428, 4.747, 23.299], [2.898, 5.062, 18.01], [4.174, 2.269, 19.086], [7.677, 8.853, 22.873], [2.496, 3.555, 19.365], [2.427, 6.188, 21.776], [7.678, -0.179, 21.479], [4.174, 7.599, 21.29], [9.243, 6.358, 19.705], [7.094, 6.752, 15.444], [6.713, 7.928, 12.925], [9.578, 1.987, 11.806], [1.985, 8.091, 14.675], [7.018, 1.764, 12.491], [5.483, 1.179, 13.545], [9.287, 4.435, 16.405], [3.657, 9.049, 17.203], [8.895, 3.715, 19.167], [7.638, 2.098, 19.216], [4.052, 3.562, 17.379], [2.278, 10.33, 15.714], [0.721, -0.14, 19.124], [11.106, -0.27, 17.19], [6.0, 1.038, 19.723], [4.846, 5.982, 14.988], [10.76, 5.649, 16.192], [8.635, 10.146, 13.474]]}, "run_times": ["melt and quench of 2 cells with the learned potential PET-MAD, 64 runs (162 atoms): 2,588 to 4,811 s each on 4 vCPUs (AMD EPYC, Intel Xeon).", "r²SCAN relaxation, 127 runs (162 atoms): 123 to 1,212 s each on 16 vCPUs (AMD EPYC, Intel Xeon).", "HSE06 single point, 3 runs (162 atoms): 427 to 565 s each on 16 vCPUs (AMD EPYC)."]}